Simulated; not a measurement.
{"formula": "HfPdCuAl", "space_group": "P-6m2", "property": "optical response and colour of a metal", "method": {"name": "r²SCAN", "program": "dft", "known_error": "In our tests on 21 metals, its reflectance near 633 nm missed the measured one by 4 percentage points in the median, but by 19 to 28 in copper, TiN and AuAl₂, and in an earlier test by 38 in VN."}, "notes": ["The spectrum is that of independent particles, without local fields or spin–orbit coupling. The free electrons' damping isn't calculated, but taken as 0.1 eV. The transitions between bands are smeared by 0.1 eV, and their lifetimes, which would smooth peaks and dips, are left out.", "A reflectance is a flat surface's at normal incidence, and the colour is that of its mirror reflection in daylight. They and ε are means over polarisations. The film is free-standing and has that mean ε, and the sunlight is AM1.5G. The sphere is far smaller than the wavelength, and a value for a range is a mean over photon energy. The dip is the lowest clear local minimum from 390 to 750 nm, and its place is only rough.", "r²SCAN puts the filled d bands of Cu too high, so any transitions from them begin too low, in a true metal by some tenths of an eV.", "The lowest plasmon is taken as the first energy at which ε₁ rises through zero with an ε₂ under 2, or under 5 if that zero is sharp. The strongest peak of energy loss can lie far higher. Over 8 eV ε₁ often grazes zero, so the plasmon can be many eV wide, and another zero could have counted. Its energy hasn't been tested against measurement."], "structure": {"cell": {"a": 4.228, "c": 8.251}, "sites": [["Hf", "1a", 0, 0, 0], ["Hf", "1d", "1/3", "2/3", 0.5], ["Pd", "2g", 0, 0, 0.3305], ["Cu", "2h", "1/3", "2/3", 0.1581], ["Al", "2i", "2/3", "1/3", 0.2309]], "relaxed_in": "r²SCAN", "starting_structure": "a calculated one from the Open Quantum Materials Database"}, "values": {"unscreened_plasma_energy_of_free_electrons_eV": 3.84, "least_unscreened_plasma_energy_over_polarisations_eV": 2.42, "polarisation_of_plasmon_and_onset": "across c", "lowest_plasmon_eV": 14.23, "interband_onset_eV": null, "reflectance_percent": {"450 nm": 44, "550 nm": 46, "633 nm": 44, "650 nm": 44}, "permittivity_at_633_nm": {"ε1": 5.0, "ε2": 14}, "dip_in_reflectance": {"wavelength_nm": 410, "reflectance_percent": 41}, "interband_ε2": {"0.5 eV": 43, "0.75 eV": 44, "1 eV": 29, "1.25 eV": 18, "1.5 eV": 14, "2 eV": 14, "3 eV": 12, "5 eV": 9.4}, "colour_CIELAB": {"L*": 73, "a*": -1, "b*": 2, "C*": 2}, "sunlight_absorbed_by_an_opaque_piece_percent": 48, "daylight_through_a_10_nm_film_percent": 30, "width_of_hyperbolic_range_eV": 0.0, "absorption_of_a_small_sphere_in_water_um2_per_um3": {"400 to 700 nm": 15, "700 to 1350 nm": 8.1}, "mean_interband_ε2_from_800_to_2500_nm": 29}, "ground_state": {"method": "r²SCAN", "program": "dft", "energy_above_hull_meV_per_atom": 22, "magnetic_order": "none"}, "notes_on_the_results": {"notes": ["The free electrons' plasma energy is 3.84 eV (4.4 across c and 2.4 along c). The plasmon is given for light polarised across c, where the crystal conducts best. That polarisation's ε₁ first rises through zero at 1.50 eV, but with an ε₂ of 8.7 that is too damped to count as a plasmon. The lowest zero that is sharp, or has little loss, is the plasmon at 14.23 eV.", "Up to 8 eV, the mean ε₂ of the transitions between bands has a local peak of 47 at 0.6 eV. For light polarised across c, the ε₂ of the transitions between bands is already over 1 at 0.3 eV, the lowest energy that is looked at, so no onset is given. A clear window, in which it stays under 1 just above the plasmon, is looked for only where the plasmon lies under 5 eV.", "At 633 nm, by axis, ε is 7.6 + 13i across c and −0.29 + 16i along c. Depending on the polarisation, it reflects 41% across c and 51% along c, a contrast of 10 points.", "Between 0.5 and 5 eV, a small sphere of it in water absorbs with its most prominent peak at 1.44 eV, where its cross-section for each volume is 13 μm² per μm³ and ε is −2.0 + 8.8i for the polarisation that absorbs most. By 5 eV that cross-section has risen further, to 51. The sphere's plasmon needs ε₁ near −3.5 and a small ε₂.", "From 4.17 eV to 5.51 eV, ε₁ is negative for one polarisation and positive for another, and that is the widest of several such stretches. But to count as hyperbolic it has to be larger in size than ε₂ in both, and no such range is 0.05 eV wide. Within that stretch it comes nearest at 4.84 eV, where ε is 1.2 + 9.7i across c and −1.0 + 7.5i along c."]}, "run_times": {"this_property": ["r²SCAN single point with independent-particle optics (8 atoms, 600 k-points, 126 bands, k·p interpolation between the k-points): 53 s on 4 vCPUs (AMD EPYC)."]}}